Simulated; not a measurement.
{"formula": "BaClF", "space_group": "P4/nmm", "property": "the elastic constants, and the bulk, shear and Young's moduli", "method": {"name": "small strains, starting from the crystal as relaxed in rVV10", "program": "VASP 6.6.1", "run_in": "rVV10", "as_run": ["VASP strained the relaxed crystal, in rVV10."], "in_general": "The cell is strained slightly along each independent direction, its atoms are relaxed, and the elastic constants are read from the stresses, in the ground state's own method and magnetic order. The moduli are Hill's means for a dense polycrystal at 0 K. They say how a perfect crystal gives at first, and nothing of when it yields or breaks. Our DFT code, VASP or ABINIT gives the forces and stresses, and our own scripts fit the constants to them. Outside our DFT code they also relax the atoms, and they correct VASP's stress for its cutoff."}, "notes": ["VASP strained the relaxed crystal, in rVV10."], "structure": {"origin_choice": 2, "cell": {"a": 4.398, "c": 7.264}, "sites": [["Ba", "2c", 0.25, 0.25, 0.206], ["Cl", "2c", 0.25, 0.25, 0.6473], ["F", "2a", 0.75, 0.25, 0]], "relaxed_in": "rVV10", "starting_structure": "a measured one from the Crystallography Open Database"}, "values": {"bulk_modulus_in_GPa": 49, "shear_modulus_in_GPa": 21, "Young's_modulus_in_GPa": 54}, "notes_on_the_results": {"notes": ["Elastic constants in GPa (atoms relaxed under strains of about 1%, x along a and y in the plane of a and b): C₁₁ = 77.8, C₁₂ = 28.6, C₁₃ = 39.3, C₃₃ = 69.1, C₄₄ = 20.1, C₆₆ = 25.5.", "A polycrystal, by Hill's mean: bulk modulus 48.8 GPa, shear modulus 20.6 GPa, Young's modulus 54.1 GPa, Poisson's ratio 0.32."]}, "run_times": {"this_calculation": ["The learned potential PET-OMat, finite-difference Hessian to precondition DFT's relaxation, 5 runs (6 atoms): 8 to 10 s each on 4 vCPUs (Intel Xeon), summing to 45 s.", "VASP, rVV10 relaxation in a fixed cell for the elastic constants, 5 runs (6 atoms, 128 k-points, 2 steps): 49 s to 2.5 min each on 16 vCPUs, summing to 8.4 min.", "Together these used 2.3 vCPU-hours."]}}